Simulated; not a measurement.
{"formula": "Hf3Mn2Ru", "space_group": "Cmmm", "property": "relaxed structure and formation energy", "method": {"name": "r²SCAN", "program": "our DFT code", "known_error": "On magnetic metals in our tests, it missed measured formation enthalpies by 0.08 eV per atom and volumes by 2% on average. Its competing phases and elements may have used any of our builds. Put on one zero, their energies agreed within 0.13 meV per atom in nine of ten, but about one magnetic run in fifty ended in another state."}, "notes": ["A learned potential took the relaxation's first steps, and DFT finished it. No distortion of lower symmetry was looked for, except any that an order of spins or orbitals brings, so the crystal may be unstable against one.", "The values with spin–orbit coupling rest on a further run, with no atom moved and the spins started along c. All the others leave it out. In our tests on six compounds, our DFT code and VASP differed by 0.01 eV per atom on average in the coupling's effect on the formation energy.", "The hull is built from a list of measured and predicted phases of these elements, in the same method. Most of those were relaxed by a learned potential and then loosely by DFT, which in a few left the potential's cell as it was.", "In our tests the cohesive energies of 22 transition metals missed by 0.4 eV per atom on average, and a compound carries its elements' errors in proportion.", "The states at the Fermi level are averaged over about 0.1 eV.", "A label such as Hf1 counts that element's sites, in the structure's order.", "The formation energy is relative to hcp Hf, antiferromagnetic δ-Mn (lower in r²SCAN than its usual form) and hcp Ru.", "Our list of phases has no other structure of this formula, so none was compared.", "r²SCAN can give a metal moments that are too large, or that the real one lacks, and can choose the wrong order."], "values": {"formation_energy_eV_per_atom": -0.295, "energy_above_hull_meV_per_atom": 88, "cohesive_energy_eV_per_atom": 5.6, "band_gap_eV": 0.0, "states_at_fermi_level_per_eV_per_atom": 0.52, "unenhanced_sommerfeld_coefficient_mJ_per_K2_per_mol_of_atoms": 1.22, "density_g_per_cm3": 12.48, "volume_Å3_per_atom": 16.55, "magnetic_order": "ferromagnetic", "kind_of_order_is_decided_in_this_method": true, "net_moment_μB_per_formula_unit": 2.09, "formation_energy_with_spin_orbit_eV_per_atom": -0.307, "band_gap_with_spin_orbit_eV": 0.0, "states_at_fermi_level_with_spin_orbit_per_eV_per_atom": 0.52, "dimensions_of_bonding": 3, "is_polar": false, "nearest_neighbours_Å": {"Hf–Mn": 2.73, "Hf–Ru": 2.79}, "neighbours": {"Hf1": "8 Mn (4 at 2.73 and 4 at 2.78 Å) and 6 Hf at 3.00 to 3.47 Å", "Hf2": "4 Mn (2 at 2.73 and 2 at 2.87 Å), 4 Ru (2 at 2.79 and 2 at 2.80 Å) and 6 Hf at 3.15 to 3.31 Å", "Mn1": "8 Hf at 2.73 Å, 1 Ru at 3.19 Å and 5 Mn (2 at 3.21, 2 at 3.23 and 1 at 3.24 Å)", "Mn2": "8 Hf (4 at 2.78 and 4 at 2.87 Å), 5 Mn (1 at 2.92, 2 at 3.21 and 2 at 3.23 Å) and 1 Ru at 3.29 Å", "Ru": "8 Hf (4 at 2.79 and 4 at 2.80 Å), 2 Mn at 3.19 and 3.29 Å and 4 Ru (2 at 3.21 and 2 at 3.23 Å)"}, "lowest_mixture_of_other_formulas": [{"formula": "HfMn2", "space_group": "P6_3/mmc", "share_of_atoms": 0.5, "formation_energy_eV_per_atom": -0.192, "structure_is_from": "the Materials Project"}, {"formula": "HfRu", "space_group": "Pm-3m", "share_of_atoms": 0.333, "formation_energy_eV_per_atom": -0.864, "structure_is_from": "the Materials Project"}, {"formula": "Hf", "share_of_atoms": 0.167}], "energy_above_that_mixture_meV_per_atom": 88}, "structure": {"cell": {"a": 6.462, "b": 19.122, "c": 3.214}, "sites": [["Hf", "4g", 0.2318, 0, 0], ["Hf", "8p", 0.2435, 0.1655, 0], ["Mn", "4j", 0, 0.0847, 0.5], ["Mn", "4j", 0, 0.4236, 0.5], ["Ru", "4j", 0, 0.2516, 0.5]], "relaxed_in": "r²SCAN", "before_relaxation": {"source": "a calculated one from the Alexandria database", "space_group": "P4/mmm", "cell": {"a": 3.194, "c": 9.569}, "sites": [["Hf", "1a", 0, 0, 0], ["Hf", "2g", 0, 0, 0.3282], ["Mn", "2h", 0.5, 0.5, 0.1642], ["Ru", "1d", 0.5, 0.5, 0.5]]}}, "notes_on_the_results": {"notes": ["The crystal's relaxation began in space group P4/mmm with 6 atoms in the primitive cell, and didn't keep that symmetry."]}, "run_times": {"relaxation_and_ground_state": ["The learned potential PET-OMat, first guess at the structure, which DFT may not use (6 atoms): 6 s on 4 vCPUs (Intel Xeon).", "Our DFT code, r²SCAN single point, 18 runs: from 5 s (6 atoms, 100 k-points, spin-polarised) to 51 s (12 atoms, 200 k-points, spin-polarised, light settings) on 4 vCPUs (AMD EPYC), summing to 7.7 min.", "Our DFT code, r²SCAN single point, 5 runs (spin-polarised): from 20 s (12 atoms, 216 k-points, light settings) to 58 s (24 atoms, 128 k-points, light settings) on 16 vCPUs (AMD EPYC), summing to 2.8 min.", "Our DFT code, r²SCAN relaxation, 6 runs (spin-polarised): from 14 s (6 atoms, 392 k-points, 5 steps) to 59 s (12 atoms, 192 k-points, 10 steps) on 16 vCPUs (AMD EPYC), summing to 2.3 min.", "Our DFT code, r²SCAN single point, 5 runs (spin-polarised, light settings): from 37 s (6 atoms, 432 k-points) to 77 s (12 atoms, 243 k-points) on 4 vCPUs (AMD EPYC), summing to 4.8 min.", "Our DFT code, r²SCAN single point (12 atoms, 256 k-points, spin-polarised, light settings): 5.9 min on 16 vCPUs (AMD EPYC).", "Our DFT code, r²SCAN relaxation (12 atoms, 192 k-points, spin-polarised, 7 steps): 2.6 min on 16 vCPUs (AMD EPYC).", "Our DFT code, r²SCAN single point with band energies (12 atoms, 432 k-points, bands at 204 k-points, spin-polarised): 64 s on 16 vCPUs (AMD EPYC).", "Our DFT code, r²SCAN single point with density of states (12 atoms, 135 k-points, 1,080-point k-mesh for the density of states, spin-polarised): 35 s on 16 vCPUs (AMD EPYC).", "Our DFT code, r²SCAN+SOC single point with density of states (12 atoms, 135 k-points, 1,080-point k-mesh for the density of states): 1.7 min on 16 vCPUs (AMD EPYC).", "Together these used 5.4 vCPU-hours."]}}